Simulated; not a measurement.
{"formula": "La3YO6", "space_group": "R-3", "property": "refractive index and optical absorption", "method": {"name": "r²SCAN by independent particles, moved to HSE06's gap, without excitons, local fields, phonons or spin–orbit coupling", "program": "dft", "known_error": "In our tests on 54 crystals with direct gaps over 1.2 eV, it missed the refractive index measured below the gap by 3% on average, while Abbe numbers were about a quarter too high, and absorption near the edge was often only half the measured."}, "notes": ["r²SCAN misplaces the f levels of La, so the transitions from or to them are unreliable.", "The remaining notes are on the crystal's structure and ground state.", "The gap in r²SCAN is typically 20 to 30% too narrow, by our tests."], "caution": "The crystal's structure or ground state is in some doubt; see the notes after the results.", "structure": {"cell": {"a": 10.145, "c": 11.786}, "sites": [["La", "18f", 0.0384, 0.2661, 0.2089], ["Y", "3a", 0, 0, 0], ["Y", "3b", 0, 0, 0.5], ["O", "18f", 0.0273, 0.1845, 0.8776], ["O", "18f", 0.0304, 0.2122, 0.4057]], "relaxed_in": "r²SCAN", "starting_structure": "a calculated one from the Alexandria database"}, "values": {"refractive_index_at_long_wavelengths": 1.93, "electronic_permittivity": 3.72, "refractive_index_at_589_nm": 1.96, "refractive_index_at_589_nm_by_polarisation": {"across c": 1.97, "along c": 1.96}, "birefringence_at_long_wavelengths": 0.009, "birefringence_at_589_nm": 0.01, "abbe_number": 39, "onset_of_direct_absorption_at_1_per_μm_eV": 5.7, "onset_above_band_gap_eV": 0.32, "onset_of_direct_absorption_at_10_per_μm_eV": 6.19, "direct_absorption_at_589_nm_per_μm": 0, "efficiency_of_an_ideal_solar_cell_0.5_μm_thick_by_direct_absorption_percent": 0.0}, "ground_state": {"method": "r²SCAN", "program": "dft", "energy_above_hull_meV_per_atom": 4, "magnetic_order": "none"}, "notes_on_the_results": {"notes": ["Every transition is moved up by 1.07 eV, which makes the least direct gap 5.38 eV, as in HSE06. That is also its band gap.", "The transition across r²SCAN's least direct gap, at Γ, is weak: its Kane energy 2|p|²/m is 0.04 eV, as a mean over polarisations (0.00 across c and 0.11 along c). The first transition at that point whose mean Kane energy is 1 eV or more lies 0.64 eV higher.", "Direct absorption that is under 1 per μm, but can still matter in a thick piece, begins at the least direct gap of 5.38 eV.", "Some polarisation reaches 1 per μm at 5.66 eV, and at 5.91 eV all of them do, a spread of 0.25 eV. By axis, it is first reached at 5.66 eV across c and 5.91 eV along c.", "Up to 12 eV, the mean ε₂, smoothed, has peaks of 5.4 at 7.3 eV and 5.2 at 10.2 eV.", "The onsets share the error of HSE06's gap. In our tests on crystals other than halides to which it gave 4 to 6 eV, HSE06 missed 14 measured band gaps by 0.4 eV on average, nearly always too narrow, and 28 edges of absorption by as much, either way.", "The remaining notes are on the crystal's structure and ground state.", "Learned potentials relaxed some other structures of this formula and put them higher, and DFT didn't calculate them, so one may still be lower."]}, "run_times": {"this_property": ["HSE06 single point with band energies (20 atoms, 3×3×3 k-mesh, bands at 1 k-point): 47 s on 16 vCPUs (AMD EPYC).", "r²SCAN single point with independent-particle optics, 2 runs (20 atoms, 54 k-points): 17 s (1 k-point for the optics, 121 empty bands) and 9.9 min (152 empty bands) on 4 vCPUs (AMD EPYC).", "Together these used 53 vCPU-minutes."]}}